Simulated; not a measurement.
{"formula": "HfTiIrCu", "space_group": "F-43m", "property": "magnetic ground state among collinear orders", "method": {"name": "r²SCAN", "program": "dft", "known_error": "On metals with no moment on V to Ni or in an f shell in our tests, it told rightly whether a magnet has a net moment or is an antiferromagnet in 4 of 7, gave moments to 7 of 18 that have no magnetic order, and made weak magnets' moments several times too large. Its competing phases and elements may have used any of our builds. Put on one zero, their energies agreed within 0.13 meV per atom in nine of ten, but about one magnetic run in fifty ended in another state."}, "notes": ["The moments are spins alone, and a site's is that within a sphere whose radius is about 0.4 of its atom's shortest bond.", "The values leave out spin–orbit coupling."], "caution": "Some of these results are doubtful; see the notes after them.", "structure": {"cell": {"a": 6.341}, "sites": [["Hf", "4a", 0, 0, 0], ["Ti", "4b", 0.5, 0.5, 0.5], ["Ir", "4c", 0.25, 0.25, 0.25], ["Cu", "4d", 0.75, 0.75, 0.75]], "relaxed_in": "r²SCAN", "starting_structure": "a calculated one from the Alexandria database"}, "values": {"magnetic_order": "ferromagnetic", "kind_of_order_is_decided_in_this_method": false, "net_moment_μB_per_formula_unit": 0.09, "magnetisation_T": 0.016, "site_moments_μB": {"Ti": 0.06}, "spin_polarisation_at_fermi_level_percent": -2, "list_of_orders": [{"order": "parallel spins (0.2 μB on Ti)", "energy_meV_per_magnetic_atom": -2.6}, {"order": "no moments", "energy_meV_per_magnetic_atom": 0}]}, "ground_state": {"method": "r²SCAN", "program": "dft", "energy_above_hull_meV_per_atom": 94}, "notes_on_the_results": {"notes": ["By their coarse meshes of k-points, the list's energies can be several meV off.", "The polarisation is averaged over about 0.1 eV, and is negative since it favours the minority spin.", "The magnetic order is undecided, since the lowest states are too close to rank with confidence. The values are for one of them. DFT often gives a metal weak moments that the real one lacks, so this one's may not be real.", "This is the lowest state found from six collinear starts. The list's distances and energies, per Ti, are from rougher runs with fewer k-points, on the structure relaxed from parallel spins. With the full k-points, and relaxed only where that promised a gain, the best other state lies 0.1 meV per Ti higher."]}}